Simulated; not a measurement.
{"formula": "CuNiSnO4", "space_group": "Imma", "property": "band gap", "method": {"name": "HSE06, without phonons or spin–orbit coupling, but for the values that name the coupling", "program": "dft", "known_error": "In our tests on 44 magnetic insulators of 3d metals, HSE06 missed the measured gap, mostly an edge of absorption, by 0.7 eV on average, and was usually too wide."}, "notes": ["The least direct gap is taken within one spin.", "HSE06's band edges were sought on its k-mesh, at points where the ground state's bands lie at or near their edges, and where its own levels pointed to a narrower gap. So a place that symmetry doesn't fix is usually taken from those bands, and is only rough.", "HSE06 can hold up moments and open a false gap in a compound that is really a metal, as many with one d electron or a mixed valence are.", "That is with the moments along c, and is only an estimate, since a magnet's band edges may be other states in the two methods.", "Coordinates of k are in the reciprocal axes of the conventional cell.", "The remaining notes are on the crystal's structure and ground state.", "r²SCAN binds monovalent Cu in oxides too weakly against divalent Cu and the metal, by about 0.1 eV for each Cu atom in our test against measurement. So it makes Cu₂O unstable against CuO and Cu, though the real one is stable.", "r²SCAN+U can choose the wrong magnetic order, or give one to a crystal that really has none."], "caution": "The crystal's structure or ground state is in some doubt; see the notes after the results.", "values": {"band_gap_eV": 2.05, "gap_type": "indirect", "valence_top_at": "Γ", "conduction_bottom_at": "near k = (0, 0.5, 0)", "least_direct_gap_eV": 2.13, "least_direct_gap_at": "near k = (0, 0.5, 0)", "band_gap_with_spin_orbit_eV": 2.05, "sizes_of_the_largest_moments_within_atomic_spheres_μB": {"Ni": 1.69, "Cu": 0.75}}, "structure": {"cell": {"a": 5.949, "b": 6.109, "c": 8.759}, "sites": [["Cu", "4e", 0, 0.25, 0.6432], ["Ni", "4c", 0.25, 0.25, 0.25], ["Sn", "4a", 0, 0, 0], ["O", "8h", 0, 0.012, 0.2346], ["O", "8i", 0.2357, 0.25, 0.0125]], "relaxed_in": "r²SCAN+U (U = 2.4 eV on Ni)", "starting_structure": "a calculated one from the Alexandria database"}, "ground_state": {"method": "r²SCAN+U", "program": "dft", "energy_above_hull_meV_per_atom": 102, "band_gap_eV": 0.06, "band_gap_with_spin_orbit_eV": 0.06, "magnetic_order": "ferrimagnetic", "kind_of_order_is_decided_in_this_method": false}, "notes_on_the_results": {"notes": ["Both edges belong to the majority spin.", "Spin–orbit coupling doesn't change the gap in r²SCAN+U on this structure, and so is taken not to change HSE06's.", "The coupling changes the ground state's gap by at most a third, and on average narrows its direct gaps by under a third of the least one, so the bands are taken not to be inverted by it.", "The remaining notes are on the crystal's structure and ground state.", "The magnetic order is undecided, since the lowest states are too close to rank with confidence."]}, "run_times": {"this_property": ["HSE06 single point with band energies, 2 runs (14 atoms, 48 k-points, bands at 7 k-points, spin-polarised): 27 to 33 s each on 16 vCPUs (AMD EPYC)."]}}